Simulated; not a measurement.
{"formula": "Sr2ScAs2", "space_group": "Ibam", "property": "altermagnetism and spin splitting", "method": {"name": "r²SCAN+rVV10", "program": "dft", "known_error": "Its classing of a given order agreed with a second analysis for all 137 antiferromagnets in our tests, so it is as sure as the calculated order and structure."}, "notes": ["These values belong to the calculated collinear order, which may well not be the real one, and another order would have others.", "The remaining notes are on the crystal's structure and ground state.", "r²SCAN+rVV10 can give a metal moments that are too large, or that the real one lacks, and can choose the wrong order."], "structure": {"cell": {"a": 7.305, "b": 12.556, "c": 6.371}, "sites": [["Sr", "8j", 0.1584, 0.3525, 0], ["Sc", "4a", 0, 0, 0.25], ["As", "8j", 0.2316, 0.1099, 0]], "relaxed_in": "r²SCAN+rVV10", "starting_structure": "a calculated one from the Alexandria database"}, "values": {"is_altermagnet": false, "largest_spin_moment_within_a_sphere_μB": 0.47}, "ground_state": {"method": "r²SCAN+rVV10", "program": "dft", "energy_above_hull_meV_per_atom": 86, "magnetic_order": "antiferromagnetic"}, "notes_on_the_results": {"notes": ["In the calculated order, spins are parallel out to 6.37 Å, and opposed in all of the Sc–Sc pairs at 7.26 Å and in none at 7.30 Å. The real crystal's pattern can be another.", "It isn't an altermagnet, since a translation takes one spin's atoms to the other's, which makes the two spins' bands the same at every k-point. None of the orders that were searched is one."]}}